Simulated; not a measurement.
{"material": "amorphous SiO₂/largely crystalline HfO₂ with an oxide layer of In", "family": "dipole layers between amorphous silica and largely crystalline hafnia", "design": {"dopant": "In", "codopant": null, "share": 50}, "added_cations_1e14_per_cm2": {"In": 7.26}, "method": "Learned potentials made this structure. NEP89 quenched the two films, and PET-MAD relaxed them, and then, with every mass set to 25 u, melted the middle of the stack at 5000 K, held it at 3200 K for 4.5 ps, cooled it to 1400 K in 9 ps and then to 100 K, and relaxed it. r²SCAN at 500 eV (PAW, Γ point, dipole correction) then relaxed it for up to 12 steps, towards 0.12 eV/Å. Atoms tagged 0 stayed where the potentials put them, and those tagged 2 moved as one body. The undoped stacks' and crystalline oxides' values were calculated beforehand in the DFT code, with the same PAW files. A threshold shift is the vacuum step of a blank, which is the same stack with a layer of HfO₂, less this stack's.", "check_against_measurements": "This method missed its check: for six elements, differences between mean shifts were 0.32 V off, where 0.25 was allowed and predicting no change gives 0.44. That supports a large change's direction, and not its size. The other quantities are unchecked. No measured shift was compared for In.", "limits": "There is no silicon channel, gate metal or fixed charge, and the layer was put at the interface by hand. The potentials have no explicit long-range electrostatics. PET-MAD's energies favour large dipoles more than r²SCAN's do, so it probably exaggerates differences between layers. The slab's free faces can set its gap. The melt's height is fixed by an assumed volume for each oxide, which the added thickness mostly repeats.", "note": "This is one small glass. Its step scatters from glass to glass by 0.6 to 1.2 V, depending on the layer, so only the mean of many is a prediction. A state's shares are as the DFT code divides it among the atoms, and another division would give other shares.", "zero_of_the_shifts": "The blank only adds HfO₂ to HfO₂, which should shift nothing, yet its vacuum step lies 0.26 ± 0.05 V from that of the stack with no layer, for an unknown cause. So the zero of these shifts is unsure by about that much, and those from the blank were mostly more negative than the measured ones. This layer's mean shift is negative from the blank and positive from the stack with no layer, so the calculation doesn't show which way it moves a threshold.", "threshold_shift_of_all_cells_V": {"mean": -0.026, "standard_error": 0.066, "cells": 124, "mean_from_the_stack_with_no_layer": 0.25}, "r2SCAN": {"vacuum_step_hafnia_less_silica_eV": -2.389, "slab_gap_eV": 3.064, "highest_filled_state_shares": {"O": 0.95, "Si": 0.04, "Hf": 0.0, "In": 0.01}, "lowest_empty_state_shares": {"O": 0.56, "Si": 0.03, "Hf": 0.06, "In": 0.35}, "threshold_shift_V": 0.767, "largest_force_left_eV_per_angstrom": 0.084, "dopants": {"In": {"effective_coordination_number": 4.65, "oxygen_bond_angstrom": 2.127, "share_of_its_oxygens_on_Si": 0.58, "share_of_its_oxygens_on_Hf": 0.42}}, "Si_O_Si_bridges": 41, "oxygens_on_one_Si": 14, "O_O_bonds": 0}, "structure_from_the_learned_potentials": {"cell_angstrom": [10.5, 10.5, 29.0], "elements": "O Si O Si O O O Si Si Si Si O O O O O O O Si O O O O O O O O Si Si O O O Si Si Si Si O O O O O Si O Si Si O O Si O O O Si Si Si O O Si O O O O O O O O O O Si Si O O Si O O O O Hf O Hf O Hf O O O O O O O Hf O O O O Hf O Hf Hf Hf Hf Hf O O O O O O O O Hf Hf O O O O O O O O Hf Hf O O Hf O Hf O O Hf O Hf O Hf O O Hf O Hf O Hf Hf O Hf O O O O O O O In In In O In In In In O In O O O O O", "tags": "11100011011101111000110011011101001011001111000111100000000100000100000112211211111112122112122122112222121111211122211212222222211211212212112211111111111111111111", "positions_angstrom": [[9.224, 10.058, 11.856], [1.699, 2.776, 11.122], [6.824, 2.518, 10.199], [8.991, 2.382, 6.443], [5.299, 9.043, 7.342], [9.316, 6.219, 5.357], [2.114, 3.713, 12.42], [9.367, 1.1, 11.357], [4.609, 7.704, 7.925], [4.492, 7.092, 13.511], [7.118, 2.933, 11.772], [1.827, 9.702, 9.684], [9.418, 9.768, 7.704], [5.815, 2.593, 12.701], [6.892, 5.942, 9.931], [1.817, 7.102, 10.777], [7.552, 4.403, 12.129], [3.86, 3.095, 8.23], [1.38, 1.75, 6.802], [6.755, 5.609, 5.35], [3.361, 5.858, 13.525], [4.932, 7.789, 9.524], [10.026, 8.776, 5.356], [5.055, 3.831, 6.091], [8.271, 1.862, 12.296], [8.897, 1.027, 9.819], [8.08, 2.36, 7.797], [6.022, 7.17, 10.578], [2.137, 9.205, 13.608], [5.115, 6.844, 11.967], [10.437, 7.407, 7.555], [6.883, 2.413, 15.273], [5.292, 5.45, 6.023], [2.692, 6.386, 6.374], [2.519, 0.618, 9.422], [8.342, 5.941, 8.983], [7.048, 8.374, 11.098], [9.488, 5.392, 9.963], [0.071, 2.704, 6.715], [8.96, 0.892, 5.738], [4.058, 5.268, 9.804], [5.543, 2.343, 14.266], [1.915, 3.904, 9.894], [1.241, 8.58, 10.698], [9.948, 10.167, 6.206], [8.339, 5.241, 7.542], [8.464, 3.611, 5.524], [7.552, 1.548, 9.087], [0.242, 2.013, 11.402], [1.402, 9.281, 12.154], [7.577, 9.094, 13.596], [4.161, 2.634, 6.708], [5.199, 0.071, 7.857], [8.218, 5.172, 5.923], [0.951, 0.298, 6.204], [2.693, 2.35, 6.036], [10.4, 7.28, 5.924], [2.547, 5.174, 7.467], [3.906, 0.121, 8.835], [10.247, 8.487, 10.022], [8.208, 7.57, 8.824], [5.4, 6.366, 7.39], [3.919, 6.022, 5.34], [6.625, 0.3, 8.565], [1.715, 1.569, 8.365], [2.685, 1.535, 10.759], [4.995, 1.237, 6.731], [9.597, 8.398, 8.554], [3.162, 4.442, 8.795], [3.12, 7.67, 7.268], [1.366, 6.71, 5.522], [8.213, 8.783, 12.134], [7.98, 3.174, 19.154], [1.79, 9.734, 23.656], [1.791, 6.236, 23.66], [3.636, 8.495, 13.534], [4.259, 4.535, 19.364], [1.788, 2.733, 23.656], [9.479, 8.013, 19.551], [10.318, 4.686, 17.979], [4.08, 0.89, 19.506], [2.134, 2.45, 16.099], [7.596, 1.201, 17.85], [5.347, 6.14, 20.065], [4.878, 0.641, 17.63], [4.195, 4.486, 21.647], [9.485, 10.468, 14.939], [9.444, 4.492, 21.645], [2.941, 7.985, 23.232], [5.511, 9.803, 19.942], [0.102, 9.821, 20.062], [9.448, 7.984, 21.647], [1.366, 5.389, 16.128], [2.937, 0.984, 23.229], [6.716, 0.987, 21.843], [1.39, 6.094, 18.095], [0.355, 9.734, 22.127], [5.606, 6.236, 22.131], [4.512, 7.902, 19.458], [9.137, 4.731, 19.603], [9.441, 0.99, 21.644], [1.47, 4.486, 21.842], [9.481, 9.738, 23.595], [9.479, 2.738, 23.596], [5.792, 7.958, 17.927], [9.483, 6.236, 23.602], [1.192, 8.336, 14.582], [2.34, 4.223, 18.688], [1.394, 9.95, 18.436], [6.963, 3.179, 17.284], [6.72, 4.487, 21.841], [2.263, 0.282, 14.115], [10.457, 2.76, 19.878], [8.264, 6.47, 19.272], [4.191, 0.985, 21.646], [7.042, 6.235, 23.66], [4.232, 9.737, 23.604], [0.286, 6.226, 20.0], [6.581, 9.941, 18.025], [8.187, 0.986, 23.228], [2.299, 1.422, 18.858], [4.232, 6.233, 23.6], [8.191, 7.985, 23.231], [1.475, 7.985, 21.84], [2.937, 4.483, 23.23], [7.039, 2.738, 23.658], [6.722, 7.984, 21.842], [5.602, 2.737, 22.13], [7.041, 9.734, 23.657], [9.056, 1.167, 19.384], [0.504, 8.018, 18.119], [5.603, 9.735, 22.131], [1.987, 10.252, 16.613], [7.852, 4.756, 16.575], [0.352, 2.736, 22.127], [8.234, 9.621, 19.219], [8.189, 4.486, 23.23], [1.466, 0.985, 21.84], [0.985, 2.837, 17.93], [0.354, 6.237, 22.131], [4.96, 2.686, 19.981], [9.769, 4.882, 15.732], [4.197, 7.991, 21.649], [4.229, 2.735, 23.599], [5.521, 6.903, 14.709], [7.158, 9.311, 16.263], [10.164, 2.906, 16.174], [4.311, 3.152, 14.869], [3.073, 9.436, 19.36], [0.612, 1.03, 15.418], [2.928, 5.572, 11.471], [9.255, 5.478, 12.007], [10.087, 4.927, 13.828], [2.525, 4.221, 14.64], [6.892, 7.159, 16.175], [7.42, 0.27, 14.797], [9.676, 8.375, 14.531], [3.218, 6.596, 18.668], [3.596, 0.846, 15.807], [10.419, 0.956, 17.963], [8.942, 6.916, 15.789], [9.194, 7.519, 12.537], [5.321, 4.118, 17.775], [5.264, 0.72, 14.507]]}, "structure_after_r2SCAN": {"cell_angstrom": [10.5, 10.5, 29.0], "elements": "O Si O Si O O O Si Si Si Si O O O O O O O Si O O O O O O O O Si Si O O O Si Si Si Si O O O O O Si O Si Si O O Si O O O Si Si Si O O Si O O O O O O O O O O Si Si O O Si O O O O Hf O Hf O Hf O O O O O O O Hf O O O O Hf O Hf Hf Hf Hf Hf O O O O O O O O Hf Hf O O O O O O O O Hf Hf O O Hf O Hf O O Hf O Hf O Hf O O Hf O Hf O Hf Hf O Hf O O O O O O O In In In O In In In In O In O O O O O", "tags": "11100011011101111000110011011101001011001111000111100000000100000100000112211211111112122112122122112222121111211122211212222222211211212212112211111111111111111111", "positions_angstrom": [[9.228, 10.06, 11.825], [1.68, 2.748, 11.087], [6.854, 2.571, 10.123], [8.991, 2.382, 6.443], [5.299, 9.043, 7.342], [9.316, 6.219, 5.357], [2.128, 3.676, 12.373], [9.342, 1.1, 11.337], [4.609, 7.704, 7.925], [4.492, 7.111, 13.434], [7.119, 2.975, 11.686], [1.814, 9.658, 9.579], [9.418, 9.768, 7.704], [5.732, 2.69, 12.491], [6.917, 5.927, 9.943], [1.807, 7.061, 10.664], [7.626, 4.399, 12.125], [3.86, 3.095, 8.23], [1.38, 1.75, 6.802], [6.755, 5.609, 5.35], [3.344, 5.89, 13.442], [4.917, 7.772, 9.52], [10.026, 8.776, 5.356], [5.055, 3.831, 6.091], [8.195, 1.83, 12.257], [8.892, 1.022, 9.801], [8.08, 2.36, 7.797], [6.034, 7.17, 10.546], [2.162, 9.229, 13.478], [5.16, 6.843, 11.934], [10.437, 7.407, 7.555], [6.856, 2.467, 15.006], [5.292, 5.45, 6.023], [2.692, 6.386, 6.374], [2.502, 0.587, 9.392], [8.342, 5.941, 8.983], [7.05, 8.397, 10.997], [9.536, 5.371, 9.878], [0.071, 2.704, 6.715], [8.96, 0.892, 5.738], [4.074, 5.248, 9.802], [5.509, 2.344, 14.034], [1.906, 3.888, 9.876], [1.246, 8.544, 10.605], [9.948, 10.167, 6.206], [8.339, 5.241, 7.542], [8.464, 3.611, 5.524], [7.555, 1.543, 9.061], [0.203, 2.033, 11.412], [1.402, 9.241, 12.05], [7.536, 9.064, 13.482], [4.161, 2.634, 6.708], [5.199, 0.071, 7.857], [8.218, 5.172, 5.923], [0.951, 0.298, 6.204], [2.693, 2.35, 6.036], [10.4, 7.28, 5.924], [2.547, 5.174, 7.467], [3.906, 0.121, 8.835], [10.226, 8.482, 10.019], [8.208, 7.57, 8.824], [5.4, 6.366, 7.39], [3.919, 6.022, 5.34], [6.625, 0.3, 8.565], [1.715, 1.569, 8.365], [2.629, 1.476, 10.75], [4.995, 1.237, 6.731], [9.597, 8.398, 8.554], [3.162, 4.442, 8.795], [3.12, 7.67, 7.268], [1.366, 6.71, 5.522], [8.209, 8.776, 12.041], [7.798, 3.31, 18.814], [1.581, 9.872, 23.281], [1.582, 6.374, 23.285], [3.654, 8.525, 13.424], [4.098, 4.682, 18.994], [1.579, 2.872, 23.282], [9.314, 8.151, 19.171], [10.174, 4.795, 17.646], [3.929, 1.031, 19.149], [2.039, 2.563, 15.847], [7.469, 1.313, 17.519], [5.176, 6.279, 19.701], [4.78, 0.798, 17.3], [3.986, 4.624, 21.272], [9.478, 10.519, 14.703], [9.236, 4.63, 21.271], [2.732, 8.123, 22.857], [5.341, 9.938, 19.596], [-0.074, 9.953, 19.7], [9.239, 8.122, 21.272], [1.277, 5.445, 15.872], [2.728, 1.122, 22.854], [6.507, 1.125, 21.468], [1.242, 6.225, 17.757], [0.146, 9.872, 21.752], [5.397, 6.374, 21.756], [4.331, 8.036, 19.095], [8.95, 4.871, 19.215], [9.233, 1.129, 21.269], [1.261, 4.624, 21.467], [9.272, 9.876, 23.22], [9.27, 2.876, 23.222], [5.631, 8.107, 17.608], [9.274, 6.374, 23.227], [1.232, 8.391, 14.493], [2.172, 4.367, 18.399], [1.247, 10.07, 18.088], [6.797, 3.282, 16.962], [6.511, 4.625, 21.466], [2.263, 0.349, 13.851], [10.276, 2.897, 19.534], [8.102, 6.622, 18.791], [3.982, 1.124, 21.272], [6.833, 6.374, 23.285], [4.023, 9.875, 23.229], [0.079, 6.372, 19.64], [6.454, 10.05, 17.718], [7.978, 1.124, 22.853], [2.143, 1.554, 18.554], [4.023, 6.371, 23.225], [7.982, 8.123, 22.856], [1.266, 8.123, 21.466], [2.729, 4.622, 22.856], [6.83, 2.876, 23.283], [6.513, 8.122, 21.468], [5.393, 2.875, 21.755], [6.832, 9.872, 23.282], [8.911, 1.278, 19.035], [0.35, 8.16, 17.766], [5.394, 9.873, 21.756], [1.919, 10.406, 16.319], [7.717, 4.86, 16.288], [0.143, 2.874, 21.752], [8.053, 9.759, 18.955], [7.98, 4.624, 22.855], [1.257, 1.123, 21.465], [0.86, 2.95, 17.626], [0.145, 6.375, 21.756], [4.806, 2.828, 19.618], [9.686, 4.942, 15.453], [3.988, 8.129, 21.274], [4.02, 2.873, 23.224], [5.474, 6.906, 14.66], [7.264, 9.325, 16.092], [10.058, 2.976, 15.876], [4.245, 3.08, 14.683], [2.916, 9.578, 19.021], [0.563, 1.153, 15.091], [2.903, 5.561, 11.419], [9.305, 5.505, 11.876], [10.235, 4.943, 13.602], [2.46, 4.243, 14.466], [6.918, 7.164, 16.04], [7.417, 0.298, 14.577], [9.716, 8.434, 14.377], [3.071, 6.728, 18.277], [3.547, 0.97, 15.5], [10.283, 1.066, 17.635], [8.972, 6.952, 15.589], [9.204, 7.527, 12.438], [5.15, 4.247, 17.412], [5.277, 0.72, 14.256]]}, "run_times": ["melt and quench of 2 cells with the learned potential PET-MAD, 64 runs (164 atoms): 2,241 to 4,167 s each on 4 vCPUs (AMD EPYC, Intel Xeon).", "r²SCAN relaxation, 127 runs (164 atoms): 98 to 1,196 s each on 16 vCPUs (AMD EPYC, Intel Xeon).", "HSE06 single point, 4 runs (164 atoms): 420 to 508 s each on 16 vCPUs (AMD EPYC)."]}